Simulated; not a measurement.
{"film": "amorphous In–Ga–Zn oxide (In:Ga:Zn = 3:1:1)", "defect": "one H in an oxygen vacancy", "series": "Single H atoms in oxygen vacancies in amorphous In–Ga–Zn oxide (In:Ga:Zn = 3:1:1), from site to site", "method": "Plane-wave PAW DFT in our DFT code, at the one k-point (¼, ¼, ¼) and at the film's own fixed lattice. r²SCAN found the structures, with the middle of a smooth cutoff at 330 eV in the searches and then at 540 eV. HSE06, DD-PBE0 and HISS are single points at those structures, at 510 eV. DD-PBE0 has 1/ε∞ = 0.26 of exact exchange, by the film's calculated ε∞, and HISS is a double range-separated hybrid. An even number of electrons was relaxed without spin, and then tested for a lower magnetic state in r²SCAN, but in the hybrids only at saddles with a narrow gap. \"HSE06, relaxed\" is no single point, but has each structure converged again in HSE06. At each charge DFT relaxed starting structures about the site, and for a full shell that stayed there a learned potential proposed more. The lowest form at the site was taken, which needn't be the lowest in the cell. Where hops were searched, it then settled, step by step, into any lower minimum that it reaches with its electrons kept, either over less than 0.2 eV or, if that minimum is no hop away, by a way no higher than its lowest hop. Values are for the settled form unless they say otherwise. Only forms with the H on metal were searched, and a hydroxyl beside trapped electrons may lie lower. Further electrons count as the defect's if a metal within 4.2 Å of the H has a good share of them, so their trap may be a new bond beside it. Some starts at −1 moved metals or an O by 1 to 3 Å to make room for one, and how fast such a form arises is unknown. The learned potential followed up only the first round of those starts, and only where that gave a new or lower form. A formation energy has the Fermi level at the conduction edge, counts O from ½O₂ and H from ½H₂ at rest, and has Kumagai and Oba's correction for a charge's images. A level (q/q′) is the Fermi level at which those charges tie. Levels are counted from the same method's conduction edge in the perfect cell, with its atoms at rest, so a negative one is in the gap and a positive one in the band. That edge is at Γ, from a 2×2×2 mesh. Electrons that spread over more than a quarter of the atoms are the band's, and give no value. Atoms' shares and charges, lengths and harmonic wavenumbers are r²SCAN's. A free energy adds the ideal gas and three modes for each atom that comes or goes, and no other change in the film's vibrations or edges. To see whether the glass itself had relaxed, each full shell's form was undone, with any missing O put back in the best of up to 25 holes. A form one hop away wasn't, and may include such a gain. It's the end of one of the lowest few hops, and others may end lower. In, Ga and Zn count as bonded to O within 2.65, 2.35 and 2.5 Å, and to H within 2.45, 2.2 and 2.25. A bond to O is broken or made if it passes that by 0.15 Å on both sides. Coordinates are in Å from the O, the vacant site, the H or the middle of two H.", "film's_making": "The film is modelled by 8 cubic, periodic and stoichiometric cells of 168 atoms, with no surface and no hydrogen of their own. A learned potential cooled each from a melt, at 10 K/ps from 1,900 to 700 K, at no pressure. r²SCAN relaxed the cells to zero pressure, though a cube keeps a shear stress of about 1 GPa, and aged them: it put a vacancy (neutral, and +2) or a proton at each O, or a hydride beside each metal atom, relaxed, undid that and relaxed again, and kept any form that was over 0.04 eV lower with no O–O or metal–metal bond. A wider search can still find lower ones. A sputtered or ALD film isn't made so, and its structure may differ.", "known_errors": "At 34 sites r²SCAN's search was repeated with twice the effort and another seed. Of their 60 forms, 49 kept their energy within 0.05 eV. Seven came out lower, by up to 0.4 eV (about 30% of r²SCAN's gap), and four higher, by up to 0.75. Forms in five compositions were relaxed again in cells eight times as large, in r²SCAN at the lower cutoff and with no new search. Some bare vacancies then gave their electrons to the band, and fell by 0.4 to 1.5 eV (30% of r²SCAN's gap or more), so the small cell can hold forms that a film wouldn't. They were all three neutral ones whose filled level lay within 0.3 eV of the conduction edge, three of 13 from there to 0.7, and seven of nine at +1 within 0.6, but none of 13 deeper forms. With electrons kept at the defect, 39 levels moved by 0.05 eV (root mean square; 4% of that gap), and 81 formation energies by 0.06, but 20 others, in which more than five atoms move over 0.5 Å, by 0.18 (15%). At the same structures, 16 r²SCAN levels differed in VASP by 0.04 eV, and 40 formation energies by 0.07 (root mean squares; 3 and 5% of the gap). From each method's conduction edge, 29 levels lay on average 0.57 eV higher in r²SCAN than in the RPA with G₀W₀'s edge, and 0.40 higher in HSE06 (19 and 14% of G₀W₀'s gap). DD-PBE0's and HISS's differed from the RPA's by 2 and 5% of it (root mean squares), though their gaps are 17% wider. Those tests were made before starts that rearrange the film were added at −1. With about twice the starts, that form's energy then stayed within 0.05 eV at 11 of 16 sites, fell at two, by up to 0.7 eV (about half of r²SCAN's gap), and rose at three, by up to 0.5. In cells eight times as large, 20 forms with two electrons trapped beside one H were relaxed again too. Five of the nine whose filled level lay over r²SCAN's conduction edge or within 0.3 eV of it gave them to the band, but none of 11 deeper ones. With their electrons kept, their levels moved by 0.05 eV (root mean square; 3% of r²SCAN's gap). ", "lab_check": "We found no measured thermodynamic level or formation energy of this defect in an amorphous film, so those and their trends with composition are unchecked. In crystalline ZnO, r²SCAN makes H on an O site a shallow donor, as is observed. Five of hydrogen's harmonic wavenumbers in crystalline ZnO and In₂O₃ were 5.3% from measured ones in r²SCAN (root mean square, with the stretches' anharmonicity taken out), which just misses our bar of 5%. This defect's two were 8% low and 5% high. HSE06's gap of amorphous InGaZnO₄ is 21% under measured ones, and DD-PBE0's and HISS's are 8 to 9% over.", "cell": {"atoms": "In42 Ga14 Zn14 O98", "side_Å": 13.04, "film's_density_g/cm³": 6.27}, "site": "cell 6, site 71 (In2GaZn), an O that was chosen at random, apart from its cell's others", "that_O_in_the_perfect_film": {"its_metals_(and_how_many_O_each_has)": "Ga at 1.86 Å (4 O), Zn at 2.06 Å (5 O), In at 2.34 Å (6 O), In at 2.48 Å (5 O)", "Bader_charge_e": -1.3, "electron's_potential_energy_over_the_mean_at_O_eV": 0.23, "atoms_within_3.5_Å_xyz": "O 0.00 0.00 0.00; Ga -1.59 0.39 -0.89; Zn 0.68 -1.70 -0.95; In -1.37 -1.06 1.57; In 1.90 1.56 0.30; O -0.93 -2.56 0.13; O 1.04 1.37 2.14; O -1.27 -0.06 -2.63; O 1.69 -0.54 -2.36; O -2.97 -0.26 0.12; O 0.92 2.54 -1.29; O 0.46 -1.87 2.41; O -2.04 2.11 -1.39; In 0.47 1.16 -3.02; O -1.89 0.61 2.69; In 1.97 -0.43 2.78"}, "cell's_gap_eV": {"r²SCAN": 1.22, "HSE06": 2.29, "DD-PBE0": 3.08, "HISS": 3.23, "HSE06, relaxed": 2.36}, "calculated_static_permittivity_in_the_correction": 13.9, "charges": [{"charge": "+1", "starting_structures": "25", "hydrogen_is": "H on metal", "hydrogen": [{"nearest_O_Å": 2.339, "its_metals": "Ga at 1.59 Å (3 O), In at 2.32 Å (5 O)", "Bader_charge_e": -0.44}], "from_the_chosen_site_Å": 0.66, "film's_change": {"furthest_move": "O by 0.71 Å", "move_over_0.5_Å": "3 O", "bonds_made": "1 Zn–O"}, "atoms_within_3.5_Å_xyz": "H 0.00 0.00 0.00; Ga -1.17 0.07 -1.08; In -1.16 -1.58 1.24; O 1.49 1.02 1.48; Zn -0.28 1.53 2.20; O -2.63 -0.57 -0.16; O -0.45 -0.68 -2.57; O -0.52 -2.76 -0.38; O -1.02 -0.09 2.67; Zn 1.03 -2.19 -1.61; O -1.66 1.73 -1.69; In 2.67 1.45 -0.11; O 1.41 2.19 -1.62; O 0.83 -2.26 1.92; O -1.04 2.89 1.09; In 2.34 -0.76 2.25; In -0.55 3.30 -0.96", "H's_wavenumbers_cm⁻¹": [1808, 760, 657], "formation_energy_eV": {"r²SCAN": 2.41, "HSE06": 2.33, "DD-PBE0": 2.68, "HISS": 2.84, "HSE06, relaxed": 2.36}, "of_which_the_images'_correction_in_r²SCAN_eV": 0.11, "a_lower_form_one_hop_away": {"hop": "from H on metal to a hydroxyl", "barrier_in_r²SCAN_eV": 1.42, "formation_energy_eV": {"r²SCAN": 2.33, "HSE06": 2.18, "DD-PBE0": 2.54, "HISS": 2.79, "HSE06, relaxed": 2.24}}, "to_add_for_a_free_energy_eV": {"for its O, against 0.2 bar of O₂": {"100 °C": -0.38}, "for its H, against 0.05 bar of H₂": {"100 °C": 0.31}, "note": "Those two gases can't be in equilibrium together. In H₂, water sets a far lower potential for O, which wasn't calculated."}}, {"charge": "0", "starting_structures": "5, of which 2 gave electrons to the conduction band", "hydrogen_is": "H on metal", "hydrogen": [{"nearest_O_Å": 2.293, "its_metals": "Ga at 1.58 Å (3 O), In at 2.23 Å (4 O)", "Bader_charge_e": -0.39}], "trapped_electrons": {"of_the_highest_filled_level": "In with 4 O has 21% (and gains 0.39 e), In with 4 O has 13% (and gains 0.33 e)", "closest_of_those_metals": "In–In at 3.33 Å, against 3.67 in the perfect film"}, "from_the_chosen_site_Å": 1.02, "film's_change": {"furthest_move": "O by 3.26 Å", "move_over_0.5_Å": "5 O", "bonds_broken": "3 In–O", "bonds_made": "2 In–O"}, "trapped_electrons'_Kohn–Sham_level_eV": {"r²SCAN": -0.57, "HSE06": -1.14, "DD-PBE0": -1.88, "HISS": -1.73, "HSE06, relaxed": -1.04}, "formation_energy_eV": {"r²SCAN": 5.46, "HSE06": 5.29, "DD-PBE0": 5.31, "HISS": 5.59, "HSE06, relaxed": 5.31}}, {"charge": "−1", "starting_structures": "78, of which 57 gave electrons to the conduction band, 1 trapped their charge elsewhere in the film and 1 went to another place or bonding", "hydrogen_is": "H on metal", "hydrogen": [{"nearest_O_Å": 2.593, "its_metals": "Zn at 1.80 Å (5 O), In at 1.93 Å (4 O)", "Bader_charge_e": -0.48}], "trapped_electrons": {"of_the_highest_filled_level": "Ga with 3 O has 20% (and gains 0.57 e), In with 4 O has 16% (and gains 0.55 e)", "closest_of_those_metals": "Ga–In at 2.59 Å, against 2.86 in the perfect film"}, "from_the_chosen_site_Å": 1.23, "film's_change": {"furthest_move": "O by 1.21 Å", "move_over_0.5_Å": "3 O and 1 Ga", "bonds_broken": "1 In–O and 1 Ga–O", "bonds_made": "1 Ga–O and 1 Zn–O"}, "atoms_within_3.5_Å_xyz": "H 0.00 0.00 0.00; Zn -0.52 -1.41 -0.99; In 0.68 1.77 0.36; O 0.55 -0.34 -2.51; O -0.28 1.57 2.19; O 2.32 -0.41 1.50; O -2.08 -0.14 -2.01; In 0.76 -0.18 2.81; O 0.77 -2.84 -0.06; O -0.38 2.67 -1.20; O -0.81 -1.53 2.46; O 2.46 1.74 -0.69; In -2.58 -0.65 1.62; O -2.04 -2.35 0.13; In -0.79 1.31 -2.91; Ga -3.20 0.44 -0.64", "H's_wavenumbers_cm⁻¹": [1348, 790, 672], "trapped_electrons'_Kohn–Sham_level_eV": {"r²SCAN": -0.01, "HSE06": -0.56, "DD-PBE0": -1.29, "HISS": -1.08, "HSE06, relaxed": -0.69}, "formation_energy_eV": {"r²SCAN": 4.9, "HSE06": 4.48, "DD-PBE0": 4.15, "HISS": 4.37, "HSE06, relaxed": 4.45}, "of_which_the_images'_correction_in_r²SCAN_eV": 0.09, "to_add_for_a_free_energy_eV": {"for its O, against 0.2 bar of O₂": {"100 °C": -0.38}, "for its H, against 0.05 bar of H₂": {"100 °C": 0.29}, "note": "Those two gases can't be in equilibrium together. In H₂, water sets a far lower potential for O, which wasn't calculated."}}], "level_(+1/−1)_from_the_conduction_edge_eV": {"r²SCAN": 1.24, "HSE06": 1.07, "DD-PBE0": 0.74, "HISS": 0.77, "HSE06, relaxed": 1.05}, "that_level_with_the_lower_forms_one_hop_away_eV": {"r²SCAN": 1.28, "HSE06": 1.15, "DD-PBE0": 0.81, "HISS": 0.79, "HSE06, relaxed": 1.11}, "stable_charge_at_the_conduction_edge,_before_any_hop": {"r²SCAN": "+1", "HSE06": "+1", "DD-PBE0": "+1", "HISS": "+1", "HSE06, relaxed": "+1"}, "those_methods_agree_on_it": true, "formation_energy_of_this_site's_vacancy_with_no_H,_before_any_settling_elsewhere,_by_charge_eV": {"+2": {"r²SCAN": 1.61, "HSE06": 1.62, "DD-PBE0": 2.31, "HISS": 2.46, "HSE06, relaxed": 1.71}}, "energy_of_filling_it_from_H₂,_for_each_H,_with_electrons_at_the_conduction_edge_eV": {"from charge +2 to +1": {"r²SCAN": 0.81, "HSE06": 0.72, "DD-PBE0": 0.37, "HISS": 0.38, "HSE06, relaxed": 0.65}}, "notes": ["At charge 0, in r²SCAN, the highest filled level lies over the conduction edge or within 0.6 eV of it, so in a larger cell the band may take its electrons.", "At charge 0, the program warns of unconfirmed_state in DD-PBE0.", "At charge 0, the form given is a separate and much higher structure, and not the lowest charge's form with one electron fewer, so no level is taken from it.", "At charge −1, in r²SCAN, the highest filled level lies over the conduction edge or within 0.3 eV of it, so in a larger cell the band may take its electrons.", "At charge −1, a start whose charge was trapped further off, and so doesn't count as this defect's, lay 0.8 eV lower in the search.", "At charge −1, a start in which the vacancy or its H went to another place or bonding lay 0.7 eV lower in the search."], "note_on_the_runs": "A run of rough relaxations has up to four, with the time of all and the steps of the longest.", "run_times": ["rough r²SCAN relaxations of a search, in our DFT code, 14 runs (168 atoms): 49 to 487 s each on 8 vCPUs (AMD EPYC).", "relaxations with a learned potential, and not DFT, 2 runs (168 atoms): 8 to 9 s each on one shared H100.", "rough r²SCAN relaxations of a search, in our DFT code, 35 runs (168 atoms): 240 to 2,006 s each on 4 vCPUs (AMD EPYC, Intel Xeon).", "r²SCAN relaxation and single point, in our DFT code, 5 runs (168 atoms): 199 to 2,948 s each on 8 vCPUs (AMD EPYC, Intel Xeon).", "single points in HSE06, DD-PBE0, HISS, with the search for lower states, in our DFT code, 2 runs (168 atoms): 40 to 42 s each on one H200.", "HSE06 relaxation and single point, in our DFT code, 2 runs (168 atoms): 26 to 29 s each on one H200.", "r²SCAN force constants by finite differences, in our DFT code, 3 runs (168 atoms): 178 to 240 s each on 8 vCPUs (AMD EPYC, Intel Xeon).", "single points in HSE06, DD-PBE0, HISS, with the search for lower states, in our DFT code (168 atoms): 5,789 s on 16 vCPUs (AMD EPYC).", "HSE06 relaxation and single point, in our DFT code (168 atoms): 2,563 s on 16 vCPUs (Intel Xeon).", "single points in HSE06, DD-PBE0, HISS, with the search for lower states, in our DFT code (168 atoms): 42 s on one H100.", "HSE06 relaxation and single point, in our DFT code (168 atoms): 23 s on one H100.", "the molecule O₂ in each method, in our DFT code (2 atoms): 46 s on one H200.", "the molecule H₂ in each method, in our DFT code (2 atoms): 46 s on one H200.", "single points in r²SCAN, HSE06, DD-PBE0, HISS, with the search for lower states, in our DFT code (168 atoms): 120 s on one H200.", "single points in HSE06, with the search for lower states, in our DFT code (168 atoms): 41 s on one H200."]}